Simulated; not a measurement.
{"formula": "CuMnIrO6", "space_group": "C2/c", "property": "band gap and magnetic moments under pressure", "method": {"name": "r²SCAN+U (U = 1.7 eV on Mn), from cells of slightly less and more volume with the shape and atoms relaxed, at 0 K", "program": "dft", "known_error": "In our tests of r²SCAN on nine mostly stiff crystals without moments, the gap's dE/d ln V was on average 1.0 eV from the measured one and its dE/dP 7 meV per GPa, though a soft crystal's error per GPa can be many times that, and those tests say nothing of a magnet's slopes."}, "notes": ["The slopes leave out spin–orbit coupling, which can change them.", "The remaining notes are on the crystal's structure and ground state.", "r²SCAN binds monovalent Cu in oxides too weakly against divalent Cu and the metal, by about 0.1 eV for each Cu atom in our test against measurement. So it makes Cu₂O unstable against CuO and Cu, though the real one is stable.", "The magnetic orders were compared without spin–orbit coupling, which is strong on Ir, and can change which is lowest.", "r²SCAN+U can choose the wrong magnetic order, or give one to a crystal that really has none."], "caution": "The crystal's structure or ground state is in some doubt; see the notes after the results.", "values": {"gap_slope_with_pressure_meV_per_GPa": -19.2, "gap_slope_with_log_volume_eV": 2.61, "least_direct_gap_slope_with_log_volume_eV": 2.93, "log_moment_slope_with_log_volume": 0.54, "hydrostatic_bulk_modulus_GPa": 136}, "structure": {"cell": {"a": 4.896, "b": 8.589, "c": 8.676, "beta": 91.66}, "sites": [["Cu", "4a", 0, 0, 0], ["Mn", "4e", 0, 0.3221, 0.25], ["Ir", "4e", 0, 0.6572, 0.25], ["O", "8f", 0.1582, 0.4881, 0.3692], ["O", "8f", 0.1742, 0.1679, 0.3716], ["O", "8f", 0.1845, 0.1859, 0.8683]], "relaxed_in": "r²SCAN+U (U = 1.7 eV on Mn)", "starting_structure": "a calculated one from the Alexandria database"}, "ground_state": {"method": "r²SCAN+U", "program": "dft", "energy_above_hull_meV_per_atom": 79, "band_gap_eV": 0.22, "band_gap_with_spin_orbit_eV": 0.21, "magnetic_order": "antiferromagnetic", "kind_of_order_is_decided_in_this_method": false}, "notes_on_the_results": {"notes": ["With 1% less and more volume (steps of 0.01 in ln V), and the shape and atoms relaxed, in the same magnetic order, the pressure changes by +1.41 and −1.31 GPa, which is a bulk modulus of 136 GPa. Each 1% of volume changes a by 0.15%, b by 0.26% and c by 0.59%, and the angles too.", "The r²SCAN+U gap changes by −26 meV when squeezed and by +27 meV when stretched, so dE/d ln V is 2.61 eV and dE/dP is −19.2 meV per GPa.", "The least direct gap changes by −29 meV when squeezed and by +30 meV when stretched, so its dE/d ln V is 2.93 eV and its dE/dP is −21.6 meV per GPa.", "The integral of the spin density's size, which is 0.65 μB per atom, changes by −0.55% when squeezed and by +0.54% when stretched, so d ln m/d ln V is 0.54.", "The remaining notes are on the crystal's structure and ground state.", "The crystal's relaxation began in space group P-31c with 18 atoms in the primitive cell, and didn't keep that symmetry.", "The magnetic order is undecided, since the states that were compared may fill their orbitals differently.", "The ground state's band edges weren't searched for again with spin–orbit coupling, so its gap with that may be too wide.", "The crystal has moments on Cu and Ir, which have no U, and in our tests on such compounds so narrow a gap in r²SCAN+U was typically a seventh of HSE06's."]}, "run_times": {"this_property": ["r²SCAN+U relaxation in a fixed cell, 7 runs (36 atoms, 108 k-points, spin-polarised): from 28 s (2 steps) to 2.9 min (6 steps) on 16 vCPUs, summing to 11 min.", "r²SCAN+U single point with band energies, 3 runs (36 atoms, 108 k-points, spin-polarised): from 67 s (bands at 123 k-points) to 2.3 min (bands at 141 k-points) on 16 vCPUs (Intel Xeon), summing to 5.5 min.", "Together these used 4.3 vCPU-hours."]}}